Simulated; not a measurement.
{"formula": "MgHgS2", "space_group": "P3m1", "property": "point defect", "of": {"defect": "interstitial Hg"}, "method": {"name": "r²SCAN supercell at one k-point, searched from several starting structures in PBEsol, corrected for its size, and set against HSE06's band edges", "program": "VASP 6.6.1, with our DFT code for the band edges and the permittivity, and pydefect 0.10.1 for the correction"}, "notes": ["Charges from +2 to 0 were calculated, in a supercell of 48 atoms whose images lie 10.6 Å apart. There, at one mean-value k-point, away from Γ, VASP relaxed seven defect structures with PBEsol, and then, with r²SCAN, the best at each charge that the defect held. A relaxation stops, often at its first step in the second functional, once it is predicted to gain under 4 meV more in the first or 8 meV in the second, and that gain is counted. One that runs out of steps may have up to 50 meV left. The size correction (after Kumagai and Oba) uses a static permittivity of 10.0 to 12.1 by axis.", "Only its likeliest places were calculated, so a lower one may have been missed. Only the nearest neighbours are listed, so longer bonds may be left out."], "caution": "Some of these results are doubtful; see the notes after them.", "structure": {"cell": {"a": 4.108, "c": 6.66}, "sites": [["Mg", "1a", 0, 0, 0], ["Hg", "1b", "1/3", "2/3", 0.4892], ["S", "1a", 0, 0, 0.6309], ["S", "1b", "1/3", "2/3", 0.105]], "relaxed_in": "r²SCAN", "starting_structure": "a calculated one from the Open Quantum Materials Database"}, "values": {"host_band_gap_eV": 1.73, "stable_charges": [2, 0], "further_charges_may_be_stable": true, "transition_levels": [{"charges": "+2/0", "above_valence_band_eV": 1.41, "below_conduction_band_eV": 0.31}], "formation_energy_with_fermi_level_at_valence_band_top_eV": {"+2": -0.68, "0": 2.15}, "formation_energy_with_fermi_level_in_mid_gap_eV": 1.05, "growth_for_these_energies": {"favours_the_defect": "most", "chemical_potentials_from_elements_at_0_K_eV": {"Hg": 0.0}, "in_equilibrium_with": ["the phases into which the crystal would decompose, in its place", "elemental Hg"]}, "opposite_growth": {"chemical_potentials_from_elements_at_0_K_eV": {"Hg": -0.48}, "in_equilibrium_with": ["the phases into which the crystal would decompose, in its place", "elemental S", "solid HgS from the Materials Project"], "adds_to_formation_energy_eV": 0.48}}, "ground_state": {"method": "r²SCAN", "program": "our DFT code", "energy_above_hull_meV_per_atom": 40, "magnetic_order": "none"}, "notes_on_the_results": {"notes": ["Aligned by the mean electrostatic potential, HSE06's valence-band top lies 0.37 eV below r²SCAN's, and its conduction-band bottom 0.20 eV above r²SCAN's, whose gap is 1.16 eV with the supercell's settings. These values leave out spin–orbit coupling, which narrows the ground state's gap by 0.03 eV. Unless it is said below, a deep level stays put while those edges move, so its depth changes by that edge's shift.", "The level (+2/0) takes more than one electron at once (negative U), and there the charge +1 lies 0.13 eV higher with its electron self-trapped (and its self-interaction taken out).", "At a charge of +2, it has 2 S at 2.34 Å, and one Hg atom has moved 1.2 Å away from it. At a charge of 0, it has 3 Mg at 2.75 Å, 6 S at 2.83 to 3.27 Å and 3 Hg at 3.18 Å.", "These energies put the crystal 40 meV per atom above its competing phases of other formulas, so it is taken as level with them, which narrows the chemical potentials' range or fixes them.", "The following capture's numbers are only for information, and aren't settled, since one of its two states is never stable. At a charge of +1 the defect can capture a hole from the valence-band top, which frees 1.54 eV. The atoms then move, by 7.7 amu^½ Å in mass-weighted distance, and give 0.83 eV to phonons, so the emission peaks at 0.71 eV. Of that relaxation, 0.22 eV is the correction for the cell's size, mostly for the ions' polarisation beyond it. The motion and its forces are only those within the cell. By the forces that set off that motion, the phonons' mean energy is 27 meV, and so the Huang–Rhys factor is 31. That makes the band 0.35 eV wide at half its height in the cold, and 0.51 eV at 300 K. The two states' parabolas cross 0.15 eV up, which is the classical barrier to capture without light. Any error in HSE06's gap passes into these energies. This capture is at the level (+2/+1), 1.54 eV above the valence-band top and 0.19 eV below the conduction-band bottom. That isn't among the levels above, since the state at a charge of +1 misses being stable by 0.13 eV where it comes nearest. In that state the electron traps itself. 30% of its orbital is on one Hg, with 50% in all on four S and 10% on another Hg nearby. The first Hg's 2 bonds to S, of 2.31 to 2.33 Å, lengthen by between 0.19 and 0.23 Å. The angle between those two bonds closes from 164° to 148°.", "No run was made at a negative charge, since the search stops where PBEsol shows no level of the defect's own for more electrons, so such a state isn't ruled out.", "With the Fermi level at the valence-band top, the formation energy is 0.86 eV at a charge of +1. By these runs that charge is never stable.", "With the Fermi level less than 0.34 eV above the valence-band top its energy is below zero, so it would form until it had pushed the Fermi level back.", "The remaining notes are on the crystal's structure and ground state.", "Another structure of this formula, one from Alexandria in space group Pna2_1, lies 5 meV per atom below the crystal.", "Without spin–orbit coupling, a narrow gap in r²SCAN of a compound of Sb, Te, Hg or Tl can be too wide as well as too narrow."], "on_the_method": {"known_error": "This sort of defect wasn't checked systematically, but donors' levels deeper than 0.1 eV were 0.4 eV from measured ones on average, and anion vacancies' 0.6 eV; formation energies were 0.5 eV off for Schottky and Frenkel pairs, nearly all in halides, and a like calculation of neutral oxygen vacancies was 0.8 eV off."}}, "run_times": {"this_property": ["Our DFT code, r²SCAN single point (4 atoms, 144 k-points): 5 s on 4 vCPUs (Intel Xeon).", "Our DFT code, HSE06 single point (4 atoms, 196 k-points): 22 s on 16 vCPUs (Intel Xeon).", "Our DFT code, r²SCAN single point with band energies (4 atoms, 240 k-points, bands at 4 k-points): 5 s on 4 vCPUs (Intel Xeon).", "Our DFT code, r²SCAN DFPT Γ-point phonons, permittivity and Born charges with their ground state (4 atoms, 288 k-points, 1,125-point k-mesh for the density and further k-points of its own for the field's response): 25 s on 16 vCPUs (AMD EPYC).", "pydefect, finite-size charge corrections, 11 runs: 2 to 4 s each on 4 vCPUs, summing to 26 s.", "Its runs, timed or not, include those on the perfect crystal, and any on an element, but not those behind its hull of competing phases."]}}